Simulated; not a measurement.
{"formula": "Ni2Si", "space_group": "Pnma", "property": "the elastic constants, and the bulk, shear and Young's moduli", "method": {"name": "small strains, starting from the crystal as relaxed in optB86b-vdW", "program": "VASP 6.6.1", "run_in": "optB86b-vdW", "as_run": ["VASP strained the relaxed crystal, in optB86b-vdW."], "in_general": "The cell is strained slightly along each independent direction, its atoms are relaxed, and the elastic constants are read from the stresses, in the ground state's own method and magnetic order. The moduli are Hill's means for a dense polycrystal at 0 K. They say how a perfect crystal gives at first, and nothing of when it yields or breaks. Our DFT code, VASP or ABINIT gives the forces and stresses, and our own scripts fit the constants to them. Outside our DFT code they also relax the atoms, and they correct VASP's stress for its cutoff."}, "notes": ["VASP strained the relaxed crystal, in optB86b-vdW."], "structure": {"cell": {"a": 4.993, "b": 3.719, "c": 7.034}, "sites": [["Ni", "4c", 0.0408, 0.25, 0.2047], ["Ni", "4c", 0.1696, 0.25, 0.5606], ["Si", "4c", 0.2123, 0.25, 0.8862]], "relaxed_in": "optB86b-vdW", "starting_structure": "a measured one from the Crystallography Open Database"}, "values": {"bulk_modulus_in_GPa": 200, "shear_modulus_in_GPa": 63, "Young's_modulus_in_GPa": 170}, "notes_on_the_results": {"notes": ["Elastic constants in GPa (atoms relaxed under strains of about 2%, x along a and y in the plane of a and b): C₁₁ = 226, C₁₂ = 156, C₁₃ = 149, C₂₂ = 342, C₂₃ = 165, C₃₃ = 335, C₄₄ = 53.0, C₅₅ = 55.4, C₆₆ = 66.2.", "A polycrystal, by Hill's mean: bulk modulus 200 GPa, shear modulus 62.5 GPa, Young's modulus 170 GPa, Poisson's ratio 0.36."]}, "run_times": {"this_calculation": ["The learned potential PET-OMat, finite-difference Hessian to precondition DFT's relaxation, 6 runs (12 atoms): 7 to 9 s each on 4 vCPUs (Intel Xeon), summing to 48 s.", "VASP, optB86b-vdW relaxation in a fixed cell for the elastic constants, 6 runs (12 atoms, 1,536 k-points): from 52 min (4 steps) to 99 min (3 steps) on 16 vCPUs (AMD EPYC), summing to 7.6 h.", "Together these used 121 vCPU-hours."]}}